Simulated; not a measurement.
{"formula": "Bi3Te2S", "space_group": "P-3m1", "property": "phonon-limited electrical resistivity", "method": {"name": "An attempt at harmonic phonons and their coupling to the electrons by linear response in r²SCAN, without spin–orbit coupling", "program": "dft", "known_error": "In our tests it gave 0.35 to 1.6 times the measured resistivities of 37 compounds, and typically 0.85 times."}, "notes": ["The run wasn't on the structure given, but on the one to which it relaxes again in r²SCAN without dispersion forces.", "The remaining notes are on the crystal's structure and ground state.", "The ground state's two gaps alone don't show whether spin–orbit coupling has inverted the bands."], "caution": "Some of these results are doubtful; see the notes after them.", "values": {"resistivity_300K_microohm_cm": null}, "structure": {"cell": {"a": 4.317, "c": 24.045}, "sites": [["Bi", "2c", 0, 0, 0.1038], ["Bi", "2d", "1/3", "2/3", 0.2764], ["Bi", "2d", "1/3", "2/3", 0.5354], ["Te", "2c", 0, 0, 0.3502], ["Te", "2d", "1/3", "2/3", 0.8092], ["S", "2d", "1/3", "2/3", 0.0529]], "relaxed_in": "r²SCAN+rVV10", "starting_structure": "a calculated one from the Materials Project"}, "ground_state": {"method": "r²SCAN+rVV10", "program": "dft", "energy_above_hull_meV_per_atom": 53, "magnetic_order": "none"}, "notes_on_the_results": {"notes": ["With spin–orbit coupling the ground state has a gap, so the real crystal may be no metal, though it's calculated as one here.", "No value is given. On its mesh of k-points, and without spin–orbit coupling, r²SCAN gives it a gap of about 0.1 eV, so the linear response wasn't started. The crystal may be a semiconductor, or a semimetal whose small pockets that mesh misses.", "The remaining notes are on the crystal's structure and ground state.", "Another structure of this formula, one built by analogy with a form of Bi₃Te₂Se, in space group P-3m1 too but with its atoms arranged differently, lies 48 meV per atom below the crystal.", "The ground state's bands, in r²SCAN+rVV10, touch or overlap only slightly, and that functional can close a real gap."]}, "run_times": {"this_property": ["r²SCAN single point (12 atoms, 27 k-points): 10 s on 4 vCPUs (AMD EPYC).", "r²SCAN relaxation, 2 runs (12 atoms): 14 s (144 k-points, 7 steps) and 15 s (98 k-points, 8 steps) on 16 vCPUs (AMD EPYC).", "Together these used 8.4 vCPU-minutes."]}}